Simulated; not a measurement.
{"formula": "La5PdGa4", "space_group": "P4/mmm", "property": "optical response and colour of a metal", "method": {"name": "r²SCAN", "program": "dft", "known_error": "In our tests on 21 metals, its reflectance near 633 nm missed the measured one by 4 percentage points in the median, but by 19 to 28 in copper, TiN and AuAl₂, and in an earlier test by 38 in VN."}, "notes": ["The spectrum is that of independent particles, without local fields or spin–orbit coupling. The free electrons' damping isn't calculated, but taken as 0.1 eV. The transitions between bands are smeared by 0.1 eV, and their lifetimes, which would smooth peaks and dips, are left out.", "A reflectance is a flat surface's at normal incidence, and the colour is that of its mirror reflection in daylight. They and ε are means over polarisations. The film is free-standing and has that mean ε, and the sunlight is AM1.5G. The sphere is far smaller than the wavelength, and a value for a range is a mean over photon energy. The dip is the lowest clear local minimum from 390 to 750 nm, and its place is only rough.", "r²SCAN misplaces the f levels of La, so the transitions from or to them are unreliable.", "The lowest plasmon is taken as the first energy at which ε₁ rises through zero with an ε₂ under 2, or under 5 if that zero is sharp. The strongest peak of energy loss can lie far higher. Over 8 eV ε₁ often grazes zero, so the plasmon can be many eV wide, and another zero could have counted. Its energy hasn't been tested against measurement."], "structure": {"cell": {"a": 3.764, "c": 18.616}, "sites": [["La", "1a", 0, 0, 0], ["La", "2g", 0, 0, 0.2026], ["La", "2g", 0, 0, 0.4042], ["Pd", "1d", 0.5, 0.5, 0.5], ["Ga", "2h", 0.5, 0.5, 0.1004], ["Ga", "2h", 0.5, 0.5, 0.3024]], "relaxed_in": "r²SCAN", "starting_structure": "a calculated one from the Alexandria database"}, "values": {"unscreened_plasma_energy_of_free_electrons_eV": 3.14, "least_unscreened_plasma_energy_over_polarisations_eV": 1.58, "polarisation_of_plasmon_and_onset": "across c", "lowest_plasmon_eV": 11.18, "interband_onset_eV": null, "reflectance_percent": {"450 nm": 62, "550 nm": 59, "633 nm": 60, "650 nm": 61}, "permittivity_at_633_nm": {"ε1": -6.1, "ε2": 21}, "dip_in_reflectance": {"wavelength_nm": 580, "reflectance_percent": 58}, "interband_ε2": {"0.5 eV": 46, "0.75 eV": 50, "1 eV": 52, "1.25 eV": 48, "1.5 eV": 34, "2 eV": 20, "3 eV": 9.6, "5 eV": 7.6}, "plasmonic_quality_−ε1/ε2_at_633_nm": 0.3, "colour_CIELAB": {"L*": 82, "a*": -1, "b*": -1, "C*": 2}, "sunlight_absorbed_by_an_opaque_piece_percent": 37, "daylight_through_a_10_nm_film_percent": 21, "width_of_hyperbolic_range_eV": 0.0, "absorption_of_a_small_sphere_in_water_um2_per_um3": {"400 to 700 nm": 18, "700 to 1350 nm": 3.8}, "mean_interband_ε2_from_800_to_2500_nm": 47}, "ground_state": {"method": "r²SCAN", "program": "dft", "energy_above_hull_meV_per_atom": 77, "magnetic_order": "none"}, "notes_on_the_results": {"notes": ["The free electrons' plasma energy is 3.14 eV (3.7 across c and 1.6 along c). The plasmon is given for light polarised across c, where the crystal conducts best. That polarisation's ε₁ first rises through zero at 0.57 eV, but with an ε₂ of 42 that is too damped to count as a plasmon. The lowest zero that is sharp, or has little loss, is the plasmon at 11.18 eV.", "Up to 8 eV, the mean ε₂ of the transitions between bands has a local peak of 7.6 at 5.0 eV. For light polarised across c, the ε₂ of the transitions between bands is already over 1 at 0.3 eV, the lowest energy that is looked at, so no onset is given. A clear window, in which it stays under 1 just above the plasmon, is looked for only where the plasmon lies under 5 eV.", "At 633 nm, depending on the polarisation, it reflects 59% across c and 62% along c, a contrast of 3 points.", "The absorption of a small sphere of it in water has no strong, clear peak between 0.5 and 5 eV, but rises to 68 μm² per μm³ by 5 eV. The sphere's plasmon needs ε₁ near −3.5 and a small ε₂.", "From 0.3 eV, the lowest energy that is looked at, to 0.56 eV, ε₁ is negative for one polarisation and positive for another, and that is the widest of several such stretches. But to count as hyperbolic it has to be larger in size than ε₂ in both, and no such range is 0.05 eV wide. Within that stretch it comes nearest at 0.30 eV, where ε is −85 + 82i across c and 75 + 81i along c."]}, "run_times": {"this_property": ["r²SCAN single point with independent-particle optics (10 atoms, 256 k-points, 128-point k-mesh for the optics, 203 bands, k·p interpolation between the k-points): 2.2 min on 4 vCPUs (AMD EPYC)."]}}